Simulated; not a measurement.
{"formula": "MgCr3Pd12", "space_group": "P4/mmm", "property": "magnetic moments under pressure", "method": {"name": "r²SCAN, from cells of slightly less and more volume with the shape and atoms relaxed, at 0 K", "program": "dft", "known_error": "In our tests of r²SCAN on three strongly magnetic metals, the net moment's fall with pressure was within 12% of the measured one in two of them, but three times too small in YFe₂, and in 29 crystals whose d ln m/d ln V was 1 or more, another meta-GGA found no magnetic order in half, and typically differed by a factor of two in the rest."}, "notes": ["The remaining notes are on the crystal's structure and ground state.", "r²SCAN can give a metal moments that are too large, or that the real one lacks, and can choose the wrong order."], "values": {"log_moment_slope_with_log_volume": 0.53, "hydrostatic_bulk_modulus_GPa": 161}, "structure": {"cell": {"a": 3.901, "c": 15.621}, "sites": [["Mg", "1a", 0, 0, 0], ["Cr", "1b", 0, 0, 0.5], ["Cr", "2g", 0, 0, 0.2507], ["Pd", "1c", 0.5, 0.5, 0], ["Pd", "1d", 0.5, 0.5, 0.5], ["Pd", "2h", 0.5, 0.5, 0.2515], ["Pd", "4i", 0, 0.5, 0.1275], ["Pd", "4i", 0, 0.5, 0.3756]], "relaxed_in": "r²SCAN", "starting_structure": "a calculated one from the Alexandria database"}, "ground_state": {"method": "r²SCAN", "program": "dft", "energy_above_hull_meV_per_atom": 0, "magnetic_order": "antiferromagnetic"}, "notes_on_the_results": {"notes": ["With 2% less and more volume (steps of 0.02 in ln V), and the shape and atoms relaxed, in the same magnetic order, the pressure changes by +3.38 and −3.04 GPa, which is a bulk modulus of 161 GPa. Each 1% of volume changes a by 0.33% and c by 0.34%.", "The integral of the spin density's size, which is 0.75 μB per atom, changes by −1.07% when squeezed and by +1.05% when stretched, so d ln m/d ln V is 0.53."]}, "run_times": {"this_property": ["r²SCAN relaxation in a fixed cell, 7 runs (32 atoms, 243 k-points, spin-polarised): from 1.8 min (1 step) to 3.4 min (4 steps) on 16 vCPUs (Intel Xeon), summing to 16 min."]}}